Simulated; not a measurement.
{"formula": "Pd7Cu2Zn2", "space_group": "C2/m", "property": "plasma frequency and Fermi velocity", "method": {"name": "r²SCAN", "program": "The DFT code and BoltzTraP2 26.3.1", "known_error": "In our tests on 28 metals, its plasma frequencies missed the measured ones by 13% in the median and were mostly too high, most of all in the magnets Fe and FeSn, at 1.7 and 2.6 times the measured."}, "notes": ["BoltzTraP2 interpolated the bands from 7729 irreducible k-points. The sums over the Fermi surface are at 300 K, without spin–orbit coupling. The plasma frequency is Drude's, unscreened. All electrons are taken to have one mean free path λ, which isn't calculated. Correlations that make electrons heavier are left out."], "values": {"plasma_frequency_eV": 3.74, "rms_fermi_velocity_1e5_m_per_s": 4.39, "resistivity_times_mean_free_path_1e-16_ohm_m2": 16.9, "lowest_plasma_frequency_eV": 3.46, "highest_plasma_frequency_eV": 4.04, "resistivity_times_mean_free_path_along_best_axis_1e-16_ohm_m2": 14.8, "resistivity_times_mean_free_path_along_worst_axis_1e-16_ohm_m2": 19.8}, "structure": {"cell": {"a": 6.564, "b": 7.428, "c": 6.602, "beta": 104.11}, "sites": [["Pd", "2a", 0, 0, 0], ["Pd", "4i", 0.1601, 0, 0.4178], ["Pd", "8j", 0.2193, 0.3114, 0.1922], ["Cu", "4h", 0, 0.3129, 0.5], ["Zn", "4i", 0.3935, 0, 0.1574]], "relaxed_in": "r²SCAN", "starting_structure": "a calculated one from the Alexandria database"}, "ground_state": {"method": "r²SCAN", "program": "dft", "energy_above_hull_meV_per_atom": 88, "magnetic_order": "none"}, "notes_on_the_results": {"notes": ["The plasma frequency is 4.04 eV at 3° from c, 3.70 at 3° from the normal to the bc plane and 3.46 along b, with a root mean square of 3.74. On their own k-mesh, these sums have 0.39 states per eV and atom at the Fermi level.", "The resistivity times λ is 14.8 × 10⁻¹⁶ Ω m² at 5° from the normal to the ab plane, 16.7 at 5° from a and 19.8 along b, with a harmonic mean of 16.9."]}, "run_times": {"this_property": ["r²SCAN single point with band energies, 21 runs (11 atoms, 288 k-points): from 19 s (bands at 859 k-points) to 64 s (bands at 686 k-points) on 16 vCPUs, summing to 13 min.", "BoltzTraP2, band interpolation and Boltzmann transport, 4 runs (11 atoms): from 6 s (6 bands, 172 irreducible k-points) to 39 s (7 bands, 2,741 irreducible k-points) on 4 vCPUs (AMD EPYC), summing to 61 s.", "BoltzTraP2, band interpolation and Boltzmann transport (11 atoms, 7 bands, 7,729 irreducible k-points): 2.5 min on 32 vCPUs (AMD EPYC).", "Together these used 4.9 vCPU-hours."]}}